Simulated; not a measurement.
{"material": "amorphous Sb₁₈Ga₁₃Te₄₅.₅Se₂₃.₅", "family": "chalcogenide glasses", "design": {"Ge": 0, "As": 0, "Sb": 18, "Si": 0, "Ga": 13, "chalcogens": {"Te": 66, "Se": 34}}, "nominal_atomic_percent": {"Sb": 18, "Ga": 13, "Te": 45.54, "Se": 23.46}, "method": "One small cell of this glass, which a learned potential quenched from the melt. r²SCAN-D3 in the DFT code relaxed the atoms without spin, in a cell whose volume the potential had set, and HSE06 was run on the result. A gap lies between a cell's highest filled and lowest empty levels at Γ. The gap without tail states leaves about four orbitals per hundred atoms out of each band. The formation energy is from the elements' crystals, with no correction. The quench is many orders of magnitude faster than any real melt's, and the glass has no hydrogen or pores, so a deposited film may be denser or lighter. This composition may crystallise or unmix when it is really melted. In tests r²SCAN-D3 lowered the potential's resting cells by 20 to 75 meV/atom, so the potential's structures are approximate. No glass with Sb and without Ge was compared with measurements. In such selenides this potential has given Sb four Se at 2.72 Å, where measured Ge–Ga–Sb–Se glasses have three at 2.58 Å, so this network may be its artefact.", "check_against_measurements": "None of these values has been checked against measurements.", "atoms_in_the_cell": {"Ga": 10, "Sb": 14, "Se": 18, "Te": 36}, "shows_crystalline_order": false, "formation_energy_ev_per_atom": -0.174, "r2scan_gap_ev": 0.748, "r2scan_gap_without_tail_states_ev": 1.166, "hse06_gap_ev": 1.091, "hse06_gap_without_tail_states_ev": 1.539, "relaxation": {"converged": true, "steps": 41, "energy_change_ev": -3.668, "largest_force_left_ev_per_angstrom": 0.065}, "structure_from_the_learned_potential": {"cubic_cell_side_angstrom": 13.638, "positions_angstrom": {"Ga": [[8.145, 4.598, 9.281], [5.04, 6.383, 1.534], [3.773, 0.833, 12.807], [8.438, 1.088, 3.017], [2.225, 0.071, 2.395], [13.203, 10.913, 1.81], [6.832, 4.119, 2.951], [0.526, 13.032, 12.599], [11.672, 1.945, 12.033], [6.322, 13.194, 11.3]], "Sb": [[10.41, 1.451, 8.339], [1.505, 4.962, 10.303], [9.156, 4.649, 0.268], [13.581, 3.62, 6.914], [3.47, 5.455, 4.517], [4.328, 12.522, 5.285], [0.078, 6.979, 4.979], [0.193, 12.717, 5.753], [10.231, 12.027, 4.913], [11.366, 5.947, 9.986], [5.696, 8.529, 6.953], [4.893, 6.464, 11.071], [7.74, 11.899, 1.321], [12.778, 12.233, 8.542]], "Se": [[0.005, 13.336, 1.369], [9.027, 5.759, 11.234], [3.412, 4.55, 12.019], [8.144, 2.166, 9.275], [1.816, 1.032, 11.389], [11.795, 0.585, 5.061], [3.307, 1.859, 1.256], [2.001, 0.846, 4.722], [6.579, 0.542, 1.631], [9.141, 3.418, 2.988], [5.628, 1.787, 11.625], [12.028, 2.921, 9.821], [6.262, 10.61, 5.449], [2.823, 5.727, 2.054], [12.004, 13.215, 11.648], [9.991, 13.041, 2.146], [2.547, 7.83, 5.292], [13.443, 6.164, 7.467]], "Te": [[4.47, 0.763, 8.095], [4.574, 11.977, 12.8], [3.542, 11.496, 2.743], [11.37, 8.816, 10.219], [8.311, 8.43, 8.01], [6.46, 2.782, 6.316], [1.527, 9.419, 0.844], [6.305, 6.565, 3.887], [12.821, 10.373, 4.395], [13.08, 5.705, 12.528], [8.046, 9.801, 11.282], [5.646, 5.128, 8.668], [8.69, 9.372, 4.123], [4.944, 9.958, 9.337], [13.423, 9.468, 8.499], [2.354, 12.758, 9.102], [2.607, 7.553, 9.863], [4.942, 2.572, 4.01], [10.334, 7.119, 3.974], [2.668, 3.466, 7.96], [11.56, 7.357, 1.47], [9.204, 2.078, 12.852], [8.694, 12.417, 12.235], [6.301, 4.355, 0.317], [6.48, 12.369, 8.764], [10.059, 11.673, 7.848], [1.369, 10.599, 12.031], [0.548, 4.245, 4.207], [9.424, 5.828, 7.262], [2.569, 10.878, 6.863], [10.527, 3.326, 6.164], [13.177, 3.227, 0.119], [11.079, 9.924, 0.612], [7.771, 8.53, 0.081], [4.977, 8.581, 0.136], [7.878, 0.307, 5.457]]}}, "structure_relaxed_by_dft": {"cubic_cell_side_angstrom": 13.638, "positions_angstrom": {"Ga": [[8.372, 5.307, 9.737], [5.201, 6.376, 1.491], [3.545, 0.929, 12.914], [8.306, 0.831, 2.96], [2.169, 13.487, 2.481], [13.568, 10.449, 1.791], [6.746, 3.871, 2.785], [0.516, 12.869, 12.553], [11.561, 1.673, 11.735], [5.895, 13.021, 11.201]], "Sb": [[9.854, 1.953, 8.349], [1.485, 4.579, 10.016], [9.549, 4.096, 0.361], [13.199, 3.557, 6.478], [3.256, 5.248, 4.088], [4.373, 12.512, 5.498], [13.583, 7.021, 4.684], [13.621, 12.696, 5.693], [9.808, 12.313, 5.348], [11.995, 6.3, 10.574], [6.868, 8.879, 6.696], [4.284, 6.528, 11.617], [7.326, 11.826, 1.311], [12.948, 12.581, 8.798]], "Se": [[0.008, 12.852, 1.291], [9.625, 6.07, 11.68], [3.615, 4.05, 11.368], [7.796, 2.988, 9.459], [1.611, 1.031, 11.47], [11.623, 0.535, 4.934], [2.889, 1.814, 1.384], [1.671, 0.716, 4.731], [6.437, 0.589, 1.515], [9.101, 3.131, 2.924], [5.551, 1.589, 11.826], [11.929, 2.933, 9.726], [6.526, 10.895, 5.173], [3.043, 5.351, 1.485], [12.013, 12.786, 11.447], [9.652, 12.561, 2.264], [2.387, 7.752, 4.481], [13.56, 6.022, 7.239]], "Te": [[4.299, 1.925, 7.809], [4.175, 11.914, 12.907], [3.628, 11.437, 3.024], [12.229, 9.204, 11.108], [9.509, 9.367, 7.599], [6.034, 3.525, 6.37], [1.849, 9.02, 0.683], [6.115, 6.186, 4.001], [12.976, 10.292, 4.345], [0.108, 5.482, 12.803], [7.699, 9.373, 11.093], [6.065, 6.533, 9.391], [8.949, 8.987, 3.522], [5.585, 9.872, 9.19], [13.111, 9.773, 8.436], [2.346, 12.678, 9.15], [2.173, 7.313, 9.906], [4.931, 2.426, 3.988], [9.958, 6.496, 3.711], [2.455, 3.942, 7.325], [12.02, 6.713, 1.665], [9.204, 1.579, 12.774], [8.261, 11.948, 12.027], [6.539, 4.437, 0.214], [5.974, 12.578, 8.67], [9.695, 12.168, 8.295], [1.865, 10.557, 11.909], [0.08, 4.26, 3.769], [9.907, 6.232, 7.793], [2.731, 10.774, 7.037], [9.992, 3.902, 6.313], [12.657, 3.1, 0.083], [11.459, 9.193, 0.624], [8.116, 8.615, 0.823], [5.289, 8.844, 0.931], [7.878, 0.667, 5.547]]}}, "run_times": ["a learned potential's quench at 0.5 K/ps in LAMMPS, 4 melts to a run, 4 runs (400 to 401 atoms): 7,605 to 7,647 s each on 4 vCPUs (AMD EPYC).", "a learned potential's quench of 6 small cells in LAMMPS (79 atoms): 231 s on 4 vCPUs (AMD EPYC).", "r²SCAN-D3 relaxation, 6 runs (78 to 82 atoms): 176 to 790 s each on 16 vCPUs (AMD EPYC, Intel Xeon).", "r²SCAN-D3 single point, 6 runs (78 to 82 atoms): 9 to 32 s each on 16 vCPUs (AMD EPYC, Intel Xeon).", "HSE06 single point, 6 runs (78 to 82 atoms): 28 to 71 s each on 16 vCPUs (AMD EPYC, Intel Xeon)."]}